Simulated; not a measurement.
{"step": "RhCp(CO)2* → Rh(CO)2* + (Cp)*", "covered_by": "(Cp)*, 2 in the cell, or 1.3 a nm²", "abbreviations": {"Cp": "cyclopentadienyl, C5H5"}, "face": "Rh(111)", "about": "Part of a network of reactions for the thermal atomic layer deposition of Rh on itself. The slab was cut from the crystal at rev-vdW-DF2's lattice (a = 3.811 Å), and is 6.6 Å thick, with its lowest 50% of atoms held. In rev-vdW-DF2's tests of this slab with Cl, CO and an adatom, a finer k-mesh than the energies' moved an energy of adsorption by up to 0.01 eV (0.6%), a wider cell (where the site was the same) by 0.04 eV (2.1%), and more held layers by 0.06 eV (3.0%), where the percentages are of those energies' mean size. The clean slab has no moment in rev-vdW-DF2, but r²SCAN+rVV10 has a magnetic state that is 3 meV an atom lower, which isn't used.", "method": "Plane-wave PAW DFT in our DFT code. rev-vdW-DF2 made the structures and vibrations, from starts that learned potentials proposed, and r²SCAN+rVV10, optB88-vdW and RPBE are single points on those structures. optB88-vdW is close kin to rev-vdW-DF2, so their agreement shows little. RPBE has no dispersion, so it binds large fragments too weakly, to the slab and to each other. A star marks what is adsorbed. Energies are electronic, with no zero-point energy unless they say so. PET-MAD ran with D3 dispersion. The slab is Rh100, with its lowest 50 atoms held, in a cell of 1.57 nm² by 25 Å, with a dipole correction. Its k-mesh is 2×2 shifted for structures and 3×3 for energies, which are extrapolated from a Gaussian smearing of 0.2 eV. Each energy had a search for lower electronic states. rev-vdW-DF2's also tested for a magnet, and the other methods have spin only where it found one. In a bond or a structure the slab's atoms are marked (s) and the layer's (l), and z is from the slab's highest atom under the layer alone. Atoms count as bonded within 1.22 times the sum of their covalent radii plus 0.1 Å, and hollows of different stacking aren't told apart. Wavenumbers are with the slab held still, so by the reduced mass the stretch of a bond to one of its atoms is too low, by up to about half where that atom is much the lighter. The layer is held still too, so the stretch of a heavy atom's bond to one of its light atoms can be several times too low. The layer's copies are spectators, and whatever the equation names is added to them. Every structure has that same count, which stay whole on the slab but are arranged anew, and its energy is taken against the layer alone, as its own search arranged it, which needn't be the lowest way. What is added can squeeze the spectators into the rest of a small cell, which can cost more than on a wide face at this coverage. Only a metal atom that is added, bare or in a complex, may bond to spectators, and not if one of its ligands is their like. Any other bond to one counts as another species, and so as another step. Whether such a layer would form, or last at a process's temperature, isn't tested here. Each reactant and product is at its lowest found, in a cell of its own with the whole layer. But RhCp(CO)2* was sought by landing the free molecule, so a lower form may lie behind a barrier. A path may pass through such a form, and the values still count from the given one.", "the_layer_alone_in_rev-vdW-DF2": {"copies_by_their_bonds": {"C to 1 Rh (×5)": 2}}, "search": "The learned potential PET-MAD began 32 scans, tried tops in 48 further arrangements of the spectators, and refined the lowest. DFT tried 1 of its lowest paths, and a lower one may exist. Moves between sites, of the spectators too, are taken to be faster than the step.", "known_errors": ["Against 15 barriers of small molecules on Ru, Rh, Ir and NiAl, derived from measurements (three are those of functionals that match molecular beams, one of them RPBE), the mean absolute error was 0.41 eV (46% of the mean size) in rev-vdW-DF2, 0.50 (55%) in r²SCAN+rVV10, 0.35 (39%) in optB88-vdW and 0.16 (18%) in RPBE. On average rev-vdW-DF2 put the 7 from the gas 0.56 eV (77%) too low, the 5 splittings on the surface 0.29 eV (31%) too low and the 3 recombinations 0.28 eV (22%) too high. In rev-vdW-DF2, 29 differences between them of over 0.2 eV (0.87 on average) were 58% off, and 86% had the right sign. So rev-vdW-DF2 missed our pass mark (0.2 eV and 25%, with differences under 50% off and 85% right in sign). RPBE met it. Trends between faces are barely tested. No measured case had a halogen, a precursor or a large ligand, or was on Mo or a silicide.", "In all 26 whole reactions that were checked against tabulated enthalpies (of metal halides, carbonyls and RuO₄), all four methods put the way from the gaseous precursor to the film too far uphill, by a mean 1.6 to 1.9 eV a molecule (47% to 57% of the mean size). Their spread doesn't show this error, and how it's shared among the steps is unknown.", "That check is of clean faces. Among spectators only two values were checked, water's binding among O on Ru and CO's barrier to burning among O on Rh (with 0.44 of a layer, against the measured 0.5), and the mean absolute error was 0.18 eV (20% of the mean size) in rev-vdW-DF2, 0.33 (37%) in r²SCAN+rVV10, 0.18 (21%) in optB88-vdW and 0.27 (30%) in RPBE. These are too few for a pass.", "A lower arrangement may exist. A fragment that is no step's reactant has seldom had such a start.", "Of 161 random states and tops on covered faces, a search twice as long from another seed found one lower by over 0.1 eV for 29 (18%), by 1.12 eV at most, and only a higher one for 25. It found one for 1 of the 2 that had none.", "In 14 random cases with no spin in the narrower cells, VASP's r²SCAN+rVV10 gave the saddles' heights over their two ends within 0.008 eV of this program's on average (1.0% of their mean size), and 0.04 eV at worst."], "outcome": "The top is a saddle that was converged on DFT's forces, with a negative curvature along its mode. DFT relaxations from its two sides gave the structures before and after it. Those could stop at 0.05 eV/Å, so either may be a shelf and no true minimum. It's the highest point of a path of several stages, not all of which DFT followed. The reactants are still whole on both sides of this saddle, so it only changes how they're bound. A further search went on from there towards the products, and its top lies 0.51 eV lower in rev-vdW-DF2.", "top_above_the_reactants_eV": {"covered": {"rev-vdW-DF2": 0.54, "r²SCAN+rVV10": 0.52, "optB88-vdW": 0.52, "RPBE": 0.83, "range": "0.31 eV, 51% of their mean size (0.02 eV without RPBE)"}}, "top_above_the_free_molecule_eV": {"covered": {"rev-vdW-DF2": -2.7, "r²SCAN+rVV10": -3.19, "optB88-vdW": -2.76, "RPBE": -0.49, "range": "2.70 eV, 118% of their mean size (0.49 eV without RPBE)", "signs": "agree"}, "clean": {"rev-vdW-DF2": -2.74, "r²SCAN+rVV10": -3.22, "optB88-vdW": -2.74, "RPBE": -0.79}}, "rise_of_the_top_from_the_clean_face_eV": {"rev-vdW-DF2": 0.04, "r²SCAN+rVV10": 0.03, "optB88-vdW": -0.02, "RPBE": 0.3, "range": "0.32 eV, of values near zero (0.06 eV without RPBE)", "signs": "too near zero to tell"}, "entrance": "PET-MAD pressed the molecule through the layer onto the slab and lifted it off in several ways, and DFT relaxed only the highest point of the lowest one or two, with the height of its centre held and springs that keep its bonds from stretching far, which can raise it. A point whose layer then moved by over 0.8 Å is passed over, so the easiest way in may be lower. It lay 4.4 Å from the slab, and at -0.25 eV against the free molecule in rev-vdW-DF2. So no clear barrier over the gas was seen, but the potential may hide one further in.", "rates": {"about": "By transition-state theory, at kT/h over the highest in free energy of the top and the two sides, with no tunnelling, diffusion or count of equivalent paths. Where two fragments meet, a constant is per site, and is to be multiplied by both coverages. The adsorbate's atoms vibrate harmonically on a rigid slab, with imaginary modes and those under 50 cm⁻¹ raised to that, which understates the entropy of what is loosely bound. They leave out the layer's own vibrations and the entropy of its arrangements. The products apart have no energy here, so no rise to them is counted.", "°C": [200, 300, 400], "forward": {"rev-vdW-DF2_zero_point_change_to_the_top_eV": -0.06, "rev-vdW-DF2_prefactor_over_the_top_at_300_°C_per_s": "2.8e+12", "log10_rate_constant_per_s": {"rev-vdW-DF2": [7.3, 8.2, 8.9], "r²SCAN+rVV10": [7.5, 8.4, 9.0], "optB88-vdW": [7.6, 8.5, 9.1], "RPBE": [4.2, 5.7, 6.7], "range": [3.4, 2.8, 2.4], "range_without_RPBE": [0.3, 0.3, 0.2]}}, "from_the_gas": {"about": "Of an ideal gas that is trapped at every collision, and then either leaves or takes this step, on 15 sites a nm². It assumes a free way to where the path begins, which may be a ready hole in the layer, so the real chance may be orders of magnitude lower.", "collisions_per_site_and_s_at_10_Pa": [5400.0, 4900.0, 4500.0], "log10_chance_per_collision_if_the_way_in_is_free": {"rev-vdW-DF2": [0.0, 0.0, 0.0], "r²SCAN+rVV10": [0.0, 0.0, 0.0], "optB88-vdW": [0.0, 0.0, 0.0], "RPBE": [-0.7, -1.5, -2.1], "range": [0.7, 1.5, 2.1], "range_without_RPBE": [0.0, 0.0, 0.0]}}}, "in_rev-vdW-DF2": {"apart": {"RhCp(CO)2*": "Rh to 3 Rh; C to 1 Rh (×2)"}, "along_the_path": {"before": {"eV_against_the_top_on_the_structures_mesh": -0.34, "parting_Rh1–C8_Å": 2.28, "bonded": "Rh to 3 Rh; C to 1 Rh (×2)"}, "top": {"eV_against_the_top_on_the_structures_mesh": 0.0, "parting_Rh1–C8_Å": 2.2, "bonded": "Rh to 3 Rh; C to 1 Rh (×3)"}, "after": {"eV_against_the_top_on_the_structures_mesh": -0.29, "parting_Rh1–C8_Å": 2.25, "bonded": "Rh to 3 Rh; C to 1 Rh (×4)"}}, "at_the_top": {"bonds_to_the_slab_Å": {"Rh1–Rh(s)": [2.54, 2.71, 2.95], "C4–Rh(s)": [2.49], "C12–Rh(s)": [1.95], "C14–Rh(s)": [1.96]}, "own_bonds_Å": {"C2–C4": 1.43, "Rh1–C6": 2.47, "C4–C6": 1.44, "Rh1–C8": 2.2, "C6–C8": 1.43, "Rh1–C10": 2.24, "C2–C10": 1.43, "C8–C10": 1.43, "Rh1–C12": 2.01, "C12–O13": 1.19, "Rh1–C14": 2.05, "C14–O15": 1.19}, "bader_charge_e": -0.39, "bader_charges_e": {"Rh1": 0.39, "C2": -0.08, "C4": -0.11, "C6": -0.08, "C8": -0.1, "C10": -0.1, "C12": 0.8, "O13": -1.12, "C14": 0.81, "O15": -1.11}, "work_function_eV": {"the_layer_alone": 4.38, "with_it": 4.39}, "wavenumbers_cm-1": "66i 34 65 69 98 104 118 134 164 199 227 230 324 346 392 414 448 455 509 560 570 734 751 771 796 800 856 861 930 990 1007 1038 1081 1214 1284 1311 1366 1393 1733 1744 2753 3108 3126 3137 3148", "to_the_nearest_spectators_Å": ["H3–H(l) 2.19", "C12–H(l) 2.57"], "structure_Å": "Rh1 0.00 0.00 2.05; C2 -0.76 2.31 2.90; H3 -0.30 3.28 2.72; C4 -1.99 1.88 2.34; H5 -2.78 2.56 1.94; C6 -2.26 0.57 2.87; H7 -3.14 -0.03 2.64; C8 -1.26 0.25 3.84; H9 -1.27 -0.61 4.51; C10 -0.30 1.32 3.83; H11 0.56 1.41 4.49; C12 1.98 0.33 1.90; O13 2.80 0.59 2.72; C14 0.11 -2.04 2.04; O15 0.05 -2.78 2.97; Rh(s) -1.07 0.11 -0.26; Rh(s) 0.30 -2.19 0.10; Rh(s) 1.73 0.16 -0.02; Rh(s) -2.37 2.42 -0.07; H(l) 1.87 3.42 2.45; H(l) 2.70 -2.06 2.51"}}, "notes": ["On the clean face, the reactants are still whole on both sides of the saddle, so it only changes how they're bound. "], "doubts": ["Some of these results are doubtful; see the notes after them."], "notes_on_the_results": {"doubts": ["On PET-MAD 11 of 56 starts of RhCp(CO)2* broke up, so it may split where it reaches the slab, as most of those starts put it in a ready hole in the layer. Its state is only the lowest that stayed whole."]}, "run_times": ["a search for a fragment's layers with the learned potential PET-MAD (160 atoms): 1,438 s on 16 vCPUs (AMD EPYC).", "anneals by molecular dynamics, and relaxations with a learned potential, and not DFT (120 atoms): 133 s on one shared H100.", "relaxations with a learned potential, and not DFT (120 atoms): 1 s on one shared H100.", "rev-vdW-DF2 relaxation of a slab in our DFT code, 4 runs (120 atoms): 124 to 197 s each on 16 vCPUs (AMD EPYC).", "rev-vdW-DF2 single point on a slab in our DFT code, with a search for lower electronic states, 3 runs (120 to 135 atoms): 139 to 1,412 s each on 16 vCPUs (AMD EPYC, Intel Xeon).", "a search for a fragment's poses with the learned potential PET-MAD (115 atoms): 945 s on 16 vCPUs (AMD EPYC).", "a search for a step's saddles with the learned potential PET-MAD, 3 runs (115 to 135 atoms): 3,841 to 6,676 s each on 16 vCPUs (AMD EPYC, Intel Xeon).", "a search for a fragment's poses among spectators with the learned potential PET-MAD (135 atoms): 1,768 s on 16 vCPUs (AMD EPYC).", "rev-vdW-DF2 search for a saddle and its ends in our DFT code, with the learned potential PET-MAD choosing the steps, 2 runs (135 atoms): 1,493 to 3,096 s each on 16 vCPUs (AMD EPYC).", "r²SCAN+rVV10 single point on a slab in our DFT code, with a search for lower electronic states, 2 runs (120 to 135 atoms): 430 to 460 s each on 16 vCPUs (AMD EPYC).", "optB88-vdW single point on a slab in our DFT code, with a search for lower electronic states, 2 runs (120 to 135 atoms): 114 to 134 s each on 16 vCPUs (AMD EPYC).", "RPBE single point on a slab in our DFT code, with a search for lower electronic states, 2 runs (120 to 135 atoms): 84 to 117 s each on 16 vCPUs (AMD EPYC).", "rev-vdW-DF2 force constants of an adsorbate by finite differences in our DFT code, 3 runs (135 atoms): 2,161 to 2,602 s each on 16 vCPUs (Intel Xeon)."]}